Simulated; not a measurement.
{"formula": "BiCdSe2Br", "space_group": "Pnma", "property": "lattice thermal conductivity", "of": {"temperature_K": 600}, "method": {"name": "the phonons' Boltzmann equation with three-phonon, four-phonon and isotope scattering, and wave-like tunnelling between branches, on forces from r²SCAN+rVV10", "program": "The DFT code, phono3py 4.13 and FourPhonon 1.3, with our own scripts for the force constants", "known_error": "In our tests near 300 K, some in PBEsol, crystals that were too anharmonic for this method or had imaginary modes came out at 0.3 to 4 times the measured value."}, "notes": ["An element's sites are numbered in the order in which the structure lists them.", "Wavevectors q are in the reciprocal axes of the conventional cell.", "The vibrations are calculated without spin–orbit coupling, which can shift them with such heavy atoms.", "The remaining notes are on the crystal's structure and ground state.", "Without spin–orbit coupling, the gap in r²SCAN+rVV10 of a compound of Pb, Bi or Po can be far wider than the real one, as it is in PbTe and Bi₂Te₃.", "With spin–orbit coupling a gap in r²SCAN+rVV10 is usually too narrow, so it needn't be nearer the real one than the gap without."], "caution": "Some of these results are doubtful; see the notes after them.", "structure": {"cell": {"a": 10.003, "b": 4.123, "c": 13.123}, "sites": [["Bi", "4c", 0.1926, 0.25, 0.0279], ["Cd", "4c", 0.4945, 0.25, 0.7634], ["Se", "4c", 0.2511, 0.25, 0.6703], ["Se", "4c", 0.4446, 0.25, 0.3862], ["Br", "4c", 0.0743, 0.25, 0.3961]], "relaxed_in": "r²SCAN+rVV10", "starting_structure": "a measured one from the Crystallography Open Database"}, "values": {"conductivity_W_per_m_K": null}, "ground_state": {"method": "r²SCAN+rVV10", "program": "dft", "energy_above_hull_meV_per_atom": 0, "magnetic_order": "none"}, "notes_on_the_results": {"notes": ["The conductivity isn't settled, since at 600 K the calculated widths of its phonons are on average 12.1% of their frequencies, and we trust this perturbation theory only up to 8%. The fitted force constants give no imaginary phonon.", "The solution itself came to 0.49 W/(m K), as a mean over directions. That and the figures below may be far off, and count as no values. In our tests, crystals that were too anharmonic mostly came out at 0.4 to 0.9 times their measured conductivities, but CuI at 4 times. The force constants were fitted to the forces in 70 randomly displaced supercells, with Born charges found by perturbation theory with r²SCAN.", "By direction, the solution came to 0.42 W/(m K) along a, 0.64 along b and 0.42 along c.", "The heat capacity is 1.52 MJ/(m³ K). In displacements as large as classical thermal motion's, the cubic forces are 28% of the harmonic ones. The strongest bonds set that figure, which says little of a loosely held atom. Over all the modes, most of which carry little heat, the phonons' widths are on average 12.1% of their frequencies. Four-phonon collisions make 17% of the scattering of those that carry the heat.", "Half of the heat is carried by phonons below 25 cm⁻¹, and nine tenths below 92, in a spectrum that reaches 207. Half is carried by free paths of over 6.4 nm, in modes that hold 0.81% of the heat capacity. Half is carried by phonons that are faster than 1.3 km/s, and half by those that live longer than 4.5 ps. These medians follow whichever modes still carry the heat, so more scattering can raise them.", "By frequency, in steps of 20 cm⁻¹ from zero, the shares of the heat are 38, 33, 12, 5, 3, 3 and 2%, with 4% above 140. By branch, counted from the lowest at each wavevector, the first 6 carry 25, 16, 20, 6, 3 and 1%, and the other 54 together 29%.", "These are the 8 modes with the largest shares of the heat on this mesh of 325 wavevectors, each with its number of equivalent wavevectors, its frequency, speed and lifetime, and their joint share: branch 3 at q = (0, 0, 1/5), ×2, 14 cm⁻¹, 2.7 km/s, 22 ps, 4.0%; branch 3 at q = (0, 1/13, 0), ×2, 20 cm⁻¹, 3.1 km/s, 10 ps, 3.4%; branch 1 at q = (0, 1/13, 1/5), ×4, 12 cm⁻¹, 1.5 km/s, 24 ps, 3.2%; branch 1 at q = (0, 1/13, 0), ×2, 10 cm⁻¹, 1.6 km/s, 29 ps, 2.5%; branch 3 at q = (1/5, 1/13, 0), ×4, 27 cm⁻¹, 2.7 km/s, 5.5 ps, 2.3%; branch 3 at q = (1/5, 0, 0), ×2, 19 cm⁻¹, 2.6 km/s, 8.7 ps, 2.2%; branch 2 at q = (0, 1/13, 1/5), ×4, 13 cm⁻¹, 1.6 km/s, 17 ps, 2.2%; branch 3 at q = (1/5, 0, 1/5), ×4, 23 cm⁻¹, 2.3 km/s, 7.2 ps, 2.2%. The modes nearest Γ also stand for the longer waves that the mesh misses, so their shares, and those of the lowest frequencies, depend on the mesh. The four-phonon rates are sampled at random, so the lifetime and share of a mode that is scattered mostly that way can be far off.", "It would be 12% higher without four-phonon scattering, the same with one isotope of each element, and the same by relaxation times, which treat every collision as resisting the flow. Tunnelling between modes gives 46% of it, or 0.23 W/(m K), which is left out of the shares of the heat above. Our own correction for the longest sound waves, which phono3py's mesh samples poorly, gives 8% of the conductivity. In grains of 100 nm, whose walls scatter every phonon, it is 0.46 W/(m K), or 94% as much. That includes 0.23 W/(m K) of tunnelling, which was calculated again with the walls' scattering added to the modes' widths. Of the heat in those grains, tunnelling aside, half is carried below 27 cm⁻¹ and nine tenths below 105, and the lowest three branches carry 57%. With tunnelling, the conductivity within such a grain is 0.40 W/(m K) along a, 0.60 along b and 0.38 along c. Tunnelling isn't calculated again for the mean values without four-phonon scattering and with one isotope of each element, but is held at 0.23 W/(m K).", "By the fitted force constants, the lowest optical mode at Γ is 26 cm⁻¹, moving the atoms mostly along b, with 63% of its kinetic energy on Bi, 16% on Se and 15% on Cd; and the lowest mode of the waves that double the cell, at q = (1/2, 0, 0), is 20 cm⁻¹, moving the atoms mostly along b, with 52% of its kinetic energy on Bi, 21% on Se (12% on Se1) and 18% on Cd. Under 40 cm⁻¹ the fit can be off by tens of cm⁻¹, and can hide a weak instability. A mode can be low because its atoms are heavy, so these shares needn't show which atom is held most loosely.", "At 600 K its phonons are strongly damped. Heat then also shifts their frequencies, which is left out, and can change the value by a third or more.", "A separate calculation of its harmonic spectrum, by frozen waves, found no imaginary mode at its own wavevectors.", "The remaining notes are on the crystal's structure and ground state.", "The ground state's band edges weren't searched for again with spin–orbit coupling, so its gap with that may be too wide."]}, "run_times": {"this_property": ["Drawing of randomly displaced supercells: 1 s on 4 vCPUs (AMD EPYC).", "r²SCAN+rVV10 single point, 74 runs: from 17 s (80 atoms, 4 k-points) to 2.2 min (100 atoms, 12 k-points) on 16 vCPUs, summing to 54 min.", "r²SCAN DFPT permittivity and Born charges with their ground state (20 atoms, 36 k-points, 108-point k-mesh for the density and further k-points of its own for the field's response): 3.0 min on 16 vCPUs (Intel Xeon).", "phono3py and FourPhonon, phonon Boltzmann transport with three-phonon scattering and randomly sampled four-phonon processes, after a fit of force constants to given forces (20 atoms, 325 three-phonon q-points): 3.2 min on 16 vCPUs (Intel Xeon).", "Together these used 16 vCPU-hours."]}}